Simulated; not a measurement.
{"formula": "Mg14MnSn", "space_group": "Amm2", "property": "orbital make-up of the electronic states", "method": {"name": "r²SCAN, with Löwdin's projections of the states", "program": "our DFT code", "known_error": "In our tests on 61 crystals, our DFT code and VASP agreed within 0.05 eV on a centre and 1 point on a share nine times in ten, but another choice of orbitals often changes a share by 10 to 60% of itself, and typically moves a centre by 0.1 eV, or by 0.3 for an early metal's d and 0.7 for a metal's p."}, "notes": ["Our DFT code projects the states on free atoms' orbitals, made orthogonal by Löwdin's method, and our own script averages over energy, so counts and shares are approximate.", "A shell's centre is the mean energy of the middle 80% of its filled states, over all its element's atoms, and its marks are the means around their 10% and 90% points. Its count includes its share of the bonds, so a formally empty shell has one too.", "Energies are from the Fermi level, and states are counted down to −12 eV, or −17 for Sn 5s and Sn 5p. A shell may have gaps between its marks, so its centre is a mean and needn't be a level. Weight in a distant band can pull a mark far out, and the centre too.", "Densities of states are of both spins, and are converged to about 5%, except beside narrow peaks and in dips. Those at the Fermi level are averaged over about 0.1 eV, so beside a steep edge they take in its tail.", "These states are calculated without spin–orbit coupling, which would split Sn 5p.", "The remaining notes are on the crystal's structure and ground state.", "r²SCAN can give a metal moments that are too large, or that the real one lacks, and can choose the wrong order."], "caution": "Some of these results are doubtful; see the notes after them.", "structure": {"cell": {"a": 10.233, "b": 6.275, "c": 10.949}, "sites": [["Mg", "2a", 0, 0, 0], ["Mg", "2a", 0, 0, 0.4997], ["Mg", "4c", 0.249, 0, 0.6669], ["Mg", "4c", 0.2535, 0, 0.1637], ["Mg", "4d", 0, 0.2494, 0.2511], ["Mg", "4e", 0.5, 0.2509, 0.7488], ["Mg", "8f", 0.2555, 0.2454, 0.9168], ["Mn", "2b", 0.5, 0, 0.0021], ["Sn", "2b", 0.5, 0, 0.5015]], "relaxed_in": "r²SCAN", "starting_structure": "a calculated one from the Alexandria database"}, "values": {"filled_shells": {"Mn 3d": {"electrons_per_atom": 5.6, "centre_eV": -3.51, "lower_mark_eV": -4.1, "upper_mark_eV": -1.5}, "Sn 5s": {"electrons_per_atom": 1.8, "centre_eV": -7.59, "lower_mark_eV": -8.8, "upper_mark_eV": -2.8}, "Sn 5p": {"electrons_per_atom": 4.1, "centre_eV": -3.06, "lower_mark_eV": -5.4, "upper_mark_eV": -0.9}}, "states_at_the_fermi_level_per_eV_per_atom": 0.37, "mean_states_per_eV_per_atom_in_ranges_from_the_fermi_level": {"−1.5 to 0 eV": 0.38, "−0.3 to 0 eV": 0.41, "0 to 0.3 eV": 0.39, "0 to 1.5 eV": 0.47}, "shares_at_the_fermi_level_percent": {"Mn 3d": 10, "Sn 5p": 7, "Sn 5s": 1, "the rest": 83}, "states_at_the_fermi_level_per_eV_per_atom_of_its_element": {"Mn 3d": 0.59, "Sn 5s": 0.044, "Sn 5p": 0.39}}, "ground_state": {"method": "r²SCAN", "program": "our DFT code", "energy_above_hull_meV_per_atom": 48, "magnetic_order": "antiferromagnetic", "kind_of_order_is_decided_in_this_method": false}, "notes_on_the_results": {"notes": ["Within 1.5 eV of the Fermi level the density of states, per eV and atom and averaged over about 0.1 eV, is highest (0.57) at +1.25 eV. Within 1.5 eV of the Fermi level it is lowest (0.32) at −0.60 eV.", "The rest of the states lies in shells that aren't named, such as most elements' outer s, or in no orbital, as between the atoms. At the Fermi level it is so large that the named shells are a poor description. Most metals' empty p shells aren't projected on, so their neighbours' counts and shares take in part of that weight.", "The remaining notes are on the crystal's structure and ground state.", "The magnetic order is undecided, since the lowest states are too close to rank with confidence."]}, "run_times": {"this_property": ["Our DFT code, r²SCAN single point with density of states (32 atoms, 147 k-points, 576-point k-mesh for the density of states, spin-polarised): 15 min on 16 vCPUs (Intel Xeon)."]}}